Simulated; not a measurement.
{"formula": "ZrP2O7", "space_group": "Pa-3", "property": "Seebeck coefficient against doping and temperature", "of": {"carriers": "holes"}, "method": {"name": "Boltzmann equation at a constant relaxation time, on r²SCAN's bands with spin–orbit coupling", "program": "The DFT code and BoltzTraP2 26.3.1", "known_error": "In our only tests with gaps over 1 eV in r²SCAN, on three oxides and TiCoSb, whose gaps reach 2.2 eV, it fell short of all 14 measured coefficients, typically by a third. Our checks add no k-points between the lines that a note describes, so a value can occasionally be off by several times what they show, above all where many bands cross near an edge, as in a supercell."}, "notes": ["Each mass is that of one parabolic band with as many holes and the same conductivity or Seebeck coefficient.", "While one sign of carrier conducts, the coefficient depends on how the relaxation time changes with energy, and not on its length. The second set of values has scattering in proportion to the density of states, which in doped crystals missed measurements by more, nearly always falling short, and sometimes had the wrong sign.", "Doping only moves the Fermi level in the static crystal's bands, which is crude at 10²¹ per cm³. Phonon drag and polarons are left out, and whether the crystal can be so doped or so heated isn't calculated.", "The remaining notes are on the crystal's structure and ground state.", "A real form can lie above another if it is made at high pressure or temperature. DFT can also misrank two forms, as r²SCAN puts rutile above anatase, and hcp Co above bcc.", "The gap in r²SCAN is typically 20 to 30% too narrow, by our tests."], "caution": "Some of these results are doubtful; see the notes after them.", "values": {"net_doping_per_cm3": [1e+18, 1e+19, 1e+20, 1e+21], "seebeck_coefficient_microvolt_per_K": {"300 K": [795, 596, 398, 196], "600 K": [832, 634, 435, 235], "900 K": [868, 669, 471, 272]}, "seebeck_coefficient_with_scattering_by_density_of_states_microvolt_per_K": {"300 K": [807, 609, 410, 213], "600 K": [856, 658, 459, 260], "900 K": [887, 688, 490, 291]}, "conductivity_over_relaxation_time_1e18_per_ohm_m_s": {"300 K": [0.0027, 0.027, 0.27, 2.5], "600 K": [0.0018, 0.018, 0.18, 1.7], "900 K": [0.0014, 0.014, 0.14, 1.3]}, "fermi_level_below_the_valence_band_top_eV": {"300 K": [-0.2, -0.14, -0.08, -0.02], "600 K": [-0.44, -0.32, -0.2, -0.07], "900 K": [-0.68, -0.5, -0.32, -0.14]}, "conductivity_mass_in_electron_masses": {"300 K": [10, 10, 10, 11], "600 K": [16, 16, 16, 17], "900 K": [20, 20, 21, 21]}, "seebeck_mass_in_electron_masses": {"300 K": [10, 10, 10, 9.3], "600 K": [6.9, 6.9, 6.9, 6.5], "900 K": [6.0, 6.0, 6.0, 5.9]}, "highest_power_factor_over_relaxation_time_1e10_W_per_m_K2_s": {"300 K": 9.6, "600 K": 9.2, "900 K": 9.8}, "doping_at_that_power_factor_per_cm3": {"300 K": 1e+21, "600 K": 1e+21, "900 K": 1e+21}, "seebeck_coefficient_at_that_power_factor_microvolt_per_K": {"300 K": 196, "600 K": 235, "900 K": 272}, "gap_of_these_bands_eV": 5.3}, "structure": {"cell": {"a": 8.469}, "sites": [["Zr", "4a", 0, 0, 0], ["P", "8c", 0.3928, 0.3928, 0.3928], ["O", "4b", 0.5, 0.5, 0.5], ["O", "24d", 0.0572, 0.7241, 0.4217]], "relaxed_in": "r²SCAN", "starting_structure": "a calculated one from the Materials Project"}, "ground_state": {"method": "r²SCAN", "program": "dft", "energy_above_hull_meV_per_atom": 18, "magnetic_order": "none"}, "notes_on_the_results": {"notes": ["The holes are so heavy that they may hop rather than move in bands, which the calculation assumes.", "The bands have a gap of 5.30 eV, against a gap of 5.31 eV without spin–orbit coupling.", "Within 0.3 eV of their top, the valence bands have maxima at X (3 valleys, shared by 2 bands), at M (3 valleys, 0.11 eV lower), at M (one valley, 0.20 eV lower), at M (one valley, 0.22 eV lower) and further off at other points. Valleys with a barrier of under 15 meV between them count as one. Where two bands cross, the interpolation can make the crossing look like a valley.", "The sums count the calculated bands' states within 1.2 eV of the band edges, with BoltzTraP2's limit on the Fermi function's argument (fd._FD_XMAX) set to 60. For the second set, our script finds the mean squared velocity at each energy in bins of 0.005 meV, on up to eight randomly shifted k-meshes.", "BoltzTraP2 interpolated the bands from 126 k-points that symmetry leaves distinct, and misses further points near the edges by about 1 meV. The crystal's lattice planes lie up to 8.5 Å apart, so each k-point near a band edge was put on a line of 20 across the zone, at right angles to those planes. As a check, the sums were repeated with lines of half as many, with other random shifts. That changes the given tables of Seebeck coefficients and conductivities by 4% or less, with a coefficient's size taken as at least 86 μV/K and at most 500.", "The highest power factor is sought among the dopings of 10¹⁷ to 10²¹ per cm³ that give the coefficient the carriers' own sign, and leave the Fermi level within 0.5 eV of the gap. At 300, 600 and 900 K it is still rising at one of those limits.", "The remaining notes are on the crystal's structure and ground state.", "The crystal lies 18 meV per atom above another structure of this formula, one built by analogy with a form of HfP₂O₇, in space group P2_1/c."]}, "run_times": {"this_property": ["r²SCAN+SOC single point with band energies, 2 runs (40 atoms, 3×3×3 k-mesh): 22 s (bands at 11 k-points) and 72 s (bands at 42 k-points) on 16 vCPUs.", "r²SCAN+SOC single point with band energies (40 atoms, 3×3×3 k-mesh, bands at 111 k-points): 2.9 min on 16 vCPUs (Intel Xeon).", "BoltzTraP2, band interpolation and Boltzmann transport, 2 runs (40 atoms, 33 bands): 20 s (56 irreducible k-points) and 21 s (126 irreducible k-points) on 4 vCPUs (AMD EPYC).", "BoltzTraP2, band interpolation and search for valleys (40 atoms, 33 bands, 21 irreducible k-points): 3 s on 4 vCPUs (AMD EPYC).", "Together these used 74 vCPU-minutes."]}}